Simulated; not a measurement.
{"formula": "Al(SeH)Se", "space_group": "Pma2", "property": "spin–orbit splittings at the band edges", "method": {"name": "r²SCAN with spin–orbit coupling", "program": "dft", "known_error": "In our tests on 11 semiconductors with no atom heavier than tellurium, r²SCAN's split-off energies were typically 5% under the measured ones (in Carrier and Wei, arXiv:cond-mat/0403409), while its gaps are usually too narrow, and its spin splittings have had only one test against measurement (Sakano et al., arXiv:1205.3005)."}, "notes": ["The bands, and so the gap, were made self-consistent with spin–orbit coupling, with no atom moved.", "Coordinates of k are in the reciprocal axes of the conventional cell.", "The remaining notes are on the crystal's structure and ground state.", "The gap in r²SCAN+rVV10 is typically 20 to 30% too narrow, by our tests."], "values": {"r²SCAN_gap_without_the_coupling_eV": 3.37, "r²SCAN_gap_with_the_coupling_eV": 3.3, "valence_top_at": "near k = (0.46, 0.5, 0.5)", "conduction_bottom_at": "near k = (0.08, 0, 0.04)", "valence_spin_splitting_meV": 28, "valence_spin_splitting_coefficient_α_eV_Å": 0.33, "conduction_spin_splitting_meV": 16}, "structure": {"cell": {"a": 6.122, "b": 5.003, "c": 5.634}, "sites": [["Al", "2a", 0, 0, 0], ["H", "2c", 0.25, 0.038, 0.4495], ["Se", "2c", 0.25, 0.2535, 0.2613], ["Se", "2c", 0.25, 0.7379, 0.7831]], "relaxed_in": "r²SCAN+rVV10", "starting_structure": "a calculated one from the Alexandria database"}, "ground_state": {"method": "r²SCAN+rVV10", "program": "dft", "energy_above_hull_meV_per_atom": 10, "magnetic_order": "none"}, "notes_on_the_results": {"notes": ["Without the coupling, neither edge is a threefold level that lies clear of the other bands, so no split-off energy is given.", "Spins at the valence edge: the band's two branches lie 28 meV apart. The edge lies 0.043 Å⁻¹ from the zone-boundary point k = (0.5, 0.5, 0.5), where time reversal makes them meet, and 6.8 meV higher than the band there. Near that point they part by 2αk, with a linear coefficient α of 0.33 eV Å along [1 0 0], 0.11 along [0 0 1], and next to nothing at right angles to both. The spins keep mostly to one axis, along [0 1 0]. Their component along it makes up 100% of their squared length, with each direction of k weighted by its splitting squared. But the spin–orbit field that splits the branches keeps less to one axis than the spins do, since they follow it more fully along some axes than along others. The field's share, which is the largest α² over the sum of α² along α's three principal axes, is 91%, and counts as the overall share. Rashba's pattern makes up 50% of the spins' squared length, with the same weights.", "Spins at the conduction edge: the band's two branches lie 16 meV apart. The edge lies 0.097 Å⁻¹ from Γ, where time reversal makes them meet, and 19 meV lower than the band there. That is more than the splitting, so the edge has been moved by something else, and no linear coefficient describes it."]}, "run_times": {"this_property": ["r²SCAN single point, 2 runs (8 atoms): 6 s (54 k-points) and 15 s (240 k-points) on 4 vCPUs (Intel Xeon).", "r²SCAN single point with band energies, 4 runs (8 atoms, 54 k-points): from 7 s (bands at 15 k-points) to 17 s (bands at 93 k-points) on 4 vCPUs (Intel Xeon), summing to 42 s.", "r²SCAN+SOC single point with band energies (8 atoms, 54 k-points, with a search for the band edges over many further k-points): 24 s on 16 vCPUs (Intel Xeon).", "Together these used 11 vCPU-minutes."]}}